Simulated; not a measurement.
{"property": "capture of carriers at a defect's level", "host": "crystalline InGaZnO₄, with Ga and Zn ordered in rows", "formula": "InGaZnO4", "space_group": "P2/m", "defect": "an interstitial O next to an interstitial O", "symbol": "O_i–O_i", "level": "(0/-1)", "method": "Every value is calculated by DFT, and not measured, in our plane-wave PAW DFT code. Each is under its method's name: the screened hybrid HSE06; DD-r²SCAN, which is r²SCAN with a share of 1/ε∞ = 0.247 of unscreened exact exchange; the middle-range hybrid HISS; or plain r²SCAN, whose gap is too narrow. The cell has 168 sites, on r²SCAN's lattice, with one mean-value k-point and smooth cutoffs centred on 510 eV (HSE06 and HISS) and 540 eV (DD-r²SCAN and r²SCAN). Each charge's start came from a search of many sites, shapes and spins in r²SCAN and HSE06, on an earlier build. HSE06 relaxed those starts. To find two states that a downhill path joins, one charge's structure is then given the other charge and relaxed. Each method relaxed both states at those spins, and followed each along the line through the minima, with closed shells kept unpolarised. Lower electronic states were searched for at both minima's structures, and not at the other points. The points take a looser SCF tolerance than the default, which moved a test's energy by under 0.2 meV. Where the carrier leaves its orbital on the defect, the difference of the two curves is extended as a straight line. Levels have Kumagai and Oba's correction (Phys. Rev. B 89, 195205), and count from that method's own band edges. The ions beyond the cell are added, as a second vibration that a point charge displaces, to the relaxation energies, Huang–Rhys factors, light, barriers and cross-sections. Cross-sections follow Alkauskas, Yan and Van de Walle (Phys. Rev. B 90, 075202), on each method's anharmonic curves. All take HSE06's electron–phonon coupling with the bands within 26 meV of the edge, uncorrected for the cell's charge, and a point charge's Sommerfeld factor at HSE06's harmonic mean mass. That analysis is by our own code. There is no spin–orbit coupling, dispersion term, vibrational entropy or narrowing of the gap by vibrations.", "lab_check": {"result": "This kind missed most of the marks that were set before it was compared with measurements. Only its levels passed. The figures are HSE06's, mostly for Si, Ge and GaN, and no gate oxide or silicon nitride was checked.", "levels": "Passed in HSE06 and DD-r²SCAN, and missed in the other two. 55 of 57 were found, and missed by 0.13 eV on average (10% of the gap), and by up to 0.67. DD-r²SCAN's missed by 0.13, HISS's by 0.18 and r²SCAN's by 0.28. Differences within a host missed by 0.14 eV, which is 90% of their mean size, though those over 0.2 eV had the right sign in 93% of pairs. The only three in oxides (Ga₂O₃ and ZnO) were all about 0.4 eV too shallow (34 to 71% of their depth). HSE06's gaps of GaN and AlN are 8% too narrow, and the other hybrids' 5 to 16% too wide. Oxides' gaps may be further off.", "relaxation_energies": "Missed. 20 were too large by 0.17 eV on average (53% of the measured mean), as an offset and not a factor, and the other hybrids' were larger still. In GaN about 0.07 eV of that comes from how the measured ones are defined. Changes within a host were good to 28%, and those over 0.1 eV had the right sign in 96% of pairs. Ten phonon energies were 37% too low, largely as they leave out the ions beyond the cell.", "light": "Missed. All 16 energies were too low, by 0.45 eV on average (17%; DD-r²SCAN's missed by 12% and HISS's by 11%) and by up to 1.3 in ZnO, though changes over 0.2 eV within a host all had the right sign. Ten widths in GaN were within 11% on average, but their order was unreliable.", "cross_sections": "Missed badly. 30 of 44 got a value. The 16 that release under three times their relaxation energy were off by a median factor of 10, and by up to 10⁵. The other 14 were off by a median factor of about 6,000, and by up to 10¹⁰ or more, nearly all too low, as were all 7 at attractive centres.", "barriers": "Missed. The cross-sections' own had a value for only 11, which missed by 0.02 eV on average, or as much as their size. Of the 16 classical barriers on the curves, 8 were under 0.1 eV, and the rest were 0.12 to 2.3 eV. So a high barrier or a small cross-section here doesn't show that the real capture is slow."}, "known_error": "A random sample, of 69 levels of 25 defects, was repeated in HSE06 in a cell about twice as large, at one k-point. In gaps over 2 eV the levels moved by 0.3% of the gap on average, the relaxation energies by 1.5% of their mean and the barriers by 5% of theirs. In narrower gaps those were 1.3%, 7% and 27%, the last mostly in a few cases. Cross-sections typically moved under twofold, but at worst by over 10⁵ (in Ge). By the later, fuller set of those repeats, about one in nine distances between the minima, and one in seven Huang–Rhys factors, moved by 10% or more. Searching 26 crossings in all coordinates changed their barriers by about 20% of their mean, and lowered 5 by over 0.1 eV. In a small cell, VASP's HSE06 repeated 172 sums of the two relaxation energies to 0.3% of their mean in the wider gaps, and to 0.5% in the narrower. In one more it ended in another electronic state, and was 55% higher. A barrier that rests on an extended curve is rough. Searching 61 defects again, with three times the random moves, found a lower state at 7 of their 183 stable charges (4%).", "definitions": "Q is the mass-weighted distance along the straight line from the higher charge's minimum (x = 0) to the lower's (x = 1). A charge's relaxation energy is its energy at the other's structure above its own minimum. Its phonon energy is from the cell's curvature along Q about that minimum, and its Huang–Rhys factor counts the phonons in its relaxation. A barrier on the curves is the least classical energy at which the two states meet, with the carrier at its band's edge. Tunnelling or a crossing off the line can make a real activation energy far lower, and a repulsive centre's field adds to it. Marcus's is (released − λ)²/4λ, for the mean relaxation energy λ, where the two are within twofold. A capture is inverted if it releases more than the final charge's relaxation energy. Light's energies are vertical ones, between the level and that band's edge. They're given where they lie in the gap and both charges keep the carrier on the defect, and don't show that it glows. A width is at half height, for a Gaussian. It takes one vibration along the line for all those in the cell, and so is narrower than they would give wherever soft and stiff ones both take part. A cross-section is for direct capture by many phonons alone, into one final structure, and is the coefficient over √(3kT/m), with the density-of-states mass. It leaves out capture through excited or hydrogen-like states, other vibrations, Auger capture and light, so a real one can be far larger. The carrier is taken to be in its band, though many oxides trap holes by themselves. A host's atom between the sites, with an empty site beside it, has sometimes just swung aside by about 1 Å, with its bonds whole. A small v is a vacancy.", "notes_with_values_in_HSE06_unless_they_name_another_method": ["Some of these results are doubtful; see the notes after them."], "band_gap_eV": {"HSE06": 3.02, "DD-r²SCAN": 4.08, "HISS": 4.04, "r²SCAN": 1.79}, "level_above_valence_band_eV": {"HSE06": 2.27, "DD-r²SCAN": 2.69, "HISS": 2.96, "r²SCAN": 0.95}, "distance_between_the_minima_u½Å": {"HSE06": 8.06, "DD-r²SCAN": 7.95, "HISS": 8.16, "r²SCAN": 9.53}, "longest_move_of_an_atom_Å": {"HSE06": 1.31, "DD-r²SCAN": 1.3, "HISS": 1.37, "r²SCAN": 1.25}, "part_of_each_relaxation_energy_from_ions_beyond_the_cell_eV": 0.26, "states": [{"charge": 0, "net_spin_μB": 0, "structure_in_HSE06": "One O lies 0.92 Å from a 4-fold site of O, with 1 O at 1.46 Å, 1 Zn at 1.92 Å and 1 Ga at 1.95 Å. One O lies 0.84 Å from a 4-fold site of O, with 1 O at 1.43 Å, 1 Ga at 1.83 Å and 1 Zn at 2.05 Å. Those two atoms are 2.85 Å apart. Of the host's other atoms, these have drawn apart: Ga–O from 1.89 to 2.60 Å and O–Zn from 1.98 to 2.88 Å.", "relaxation_energy_eV": {"HSE06": 2.6, "DD-r²SCAN": 2.87, "HISS": 3.44, "r²SCAN": 1.19}, "phonon_energy_meV": {"HSE06": 34, "DD-r²SCAN": 36, "HISS": 35, "r²SCAN": 24}, "Huang_Rhys_factor": {"HSE06": 72.0, "DD-r²SCAN": 76.0, "HISS": 94.0, "r²SCAN": 42.0}}, {"charge": -1, "net_spin_μB": 1, "structure_in_HSE06": "One O lies between the sites, with 2 Ga at 1.92 to 1.96 Å, 1 Zn at 2.03 Å and 5 O at 2.29 to 2.49 Å. One O lies 0.90 Å from a 4-fold site of O, with 1 O at 1.44 Å, 1 Ga at 1.89 Å and 1 Zn at 2.07 Å. Those two atoms are 2.55 Å apart. Of the host's other atoms, these have drawn apart: Ga–O from 1.89 to 2.80 Å.", "relaxation_is_a_rough_one_from_an_extended_curve_in": "HSE06, DD-r²SCAN, HISS and r²SCAN", "relaxation_energy_eV": {"HSE06": 4.3, "DD-r²SCAN": 4.68, "HISS": 5.05, "r²SCAN": 3.81}, "phonon_energy_meV": {"HSE06": 36, "DD-r²SCAN": 37, "HISS": 38, "r²SCAN": 36}, "Huang_Rhys_factor": {"HSE06": 120.0, "DD-r²SCAN": 120.0, "HISS": 130.0, "r²SCAN": 100.0}}], "electron_capture": {"reaction": "O_i–O_i(0) + e⁻ → O_i–O_i(-1)", "centre": "neutral", "energy_released_eV": {"HSE06": 0.75, "DD-r²SCAN": 1.4, "HISS": 1.08, "r²SCAN": 0.84}, "barrier_rests_on_an_extended_curve_in": "HSE06", "Marcus's_barrier_eV": {"HSE06": 0.53, "DD-r²SCAN": 0.37, "HISS": 0.59}, "no_cross_section": "No usable electron–phonon coupling was obtained."}, "hole_capture": {"reaction": "O_i–O_i(-1) + h⁺ → O_i–O_i(0)", "centre": "attractive", "energy_released_eV": {"HSE06": 2.27, "DD-r²SCAN": 2.69, "HISS": 2.96, "r²SCAN": 0.95}, "barrier_on_the_curves_eV": {"DD-r²SCAN": 0.03, "r²SCAN": 0.06}, "Marcus's_barrier_eV": {"HSE06": 0.1, "DD-r²SCAN": 0.08, "HISS": 0.1}, "no_cross_section": "No usable electron–phonon coupling was obtained."}, "agreement_between_methods": {"the_level_lies": {"in the gap's upper half": "HSE06, DD-r²SCAN, HISS and r²SCAN"}, "the_lower_barrier_on_the_curves_is": {"the hole's": "HSE06, DD-r²SCAN, HISS and r²SCAN"}, "the_electron's_capture_is": {"not inverted": "HSE06, DD-r²SCAN, HISS and r²SCAN"}, "the_hole's_capture_is": {"not inverted": "HSE06, DD-r²SCAN, HISS and r²SCAN"}, "range_of_λ_among_the_hybrids_as_percent_of_its_mean": 21}, "atoms_in_HSE06": {"orbital_that_takes_the_carrier": "By Löwdin's projections at x = 0.5 and one k-point, which can make like atoms differ, it has 47% on O1 (mostly p) and 39% on O4 (mostly p), and 1% on the half of the atoms that is furthest from the defect.", "bonds_and_near_distances_that_change_most_Å_from_0_to_-1": ["Ga2–O1 3.293 → 1.959", "O4–O1 1.457 → 2.287", "O4–Zn1 2.882 → 2.178", "Zn3–O2 2.413 → 2.276", "Ga3–O9 2.153 → 2.018", "O9–Zn1 1.940 → 2.061"], "columns": "atom | place at x = 0, in Å from the defect's middle | move to x = 1, in Å | moments at x = 0 and 1, in μB | Bader charges likewise", "nearest_atoms": ["O1 | 1.23 0.50 0.53 | -1.19 0.50 0.22 | 0.00 0.64 | -0.72 -0.91", "O2 | -1.23 -0.50 -0.53 | -0.24 -0.16 0.05 | 0.00 0.01 | -0.71 -0.73", "O3 | -1.94 0.38 0.35 | -0.34 0.03 -0.28 | 0.00 0.02 | -0.72 -0.72", "O4 | 1.81 -0.45 -0.41 | -0.05 0.38 0.10 | 0.00 0.16 | -0.76 -1.26", "Ga1 | 0.17 -1.14 0.45 | 0.02 0.26 -0.07 | 0.00 0.01 | 2.02 2.00", "Zn1 | 1.75 2.33 0.34 | -0.06 -0.29 -0.10 | 0.00 0.02 | 1.36 1.39", "Zn2 | -1.56 0.07 -2.47 | -0.03 -0.03 0.05 | 0.00 0.00 | 1.38 1.38", "Zn3 | -3.45 -0.94 0.31 | -0.11 -0.09 0.04 | 0.00 0.00 | 1.37 1.37", "O5 | 1.79 2.17 2.32 | 0.08 -0.10 -0.06 | 0.00 0.00 | -1.30 -1.30", "O6 | 0.21 -0.85 -2.63 | -0.01 0.02 0.09 | 0.00 0.00 | -1.33 -1.34", "O7 | 0.00 -0.98 2.25 | 0.10 -0.01 0.00 | 0.00 0.00 | -1.32 -1.32", "O8 | -3.35 -0.89 -2.13 | -0.06 -0.04 -0.10 | 0.00 0.00 | -1.34 -1.34", "In1 | 1.75 0.16 3.20 | 0.02 -0.03 0.07 | 0.00 0.00 | 1.99 1.98", "Zn4 | 3.58 -0.97 0.28 | -0.15 0.10 -0.04 | 0.00 0.01 | 1.35 1.35", "Ga2 | -1.56 2.21 0.20 | 0.13 -0.08 -0.07 | 0.00 0.01 | 2.00 2.03", "O9 | 0.03 3.09 -0.14 | 0.06 0.14 -0.14 | 0.00 0.01 | -1.33 -1.33", "O10 | -1.54 2.12 2.15 | -0.01 -0.03 -0.01 | 0.00 0.08 | -1.33 -1.28", "O11 | 3.40 -0.92 -2.21 | -0.02 0.01 0.05 | 0.00 0.01 | -1.33 -1.34", "Ga3 | 0.08 2.94 -2.29 | 0.02 0.07 0.00 | 0.00 0.00 | 1.98 1.99"]}, "curves_in_HSE06": {"columns": "x | Q in u½Å | the cell's energy in eV above its own minimum, of O_i–O_i(0) | of O_i–O_i(-1). Brackets mark a point that the curve leaves out, as one charge's electrons are changing their state there or before it, and a dash one that wasn't obtained.", "points": ["-0.54 | -4.39 | 2.433 | (4.056)", "-0.37 | -3.01 | 1.349 | (2.978)", "-0.24 | -1.94 | 0.594 | (2.227)", "-0.12 | -1.00 | 0.160 | (1.795)", "0.00 | 0.00 | 0.000 | (1.636)", "0.10 | 0.81 | 0.093 | (1.727)", "0.20 | 1.61 | 0.345 | (1.962)", "0.30 | 2.42 | 0.703 | (2.034)", "0.40 | 3.22 | 1.112 | 1.571", "0.50 | 4.03 | 1.518 | 1.132", "0.60 | 4.83 | 1.871 | 0.769", "0.70 | 5.64 | 2.128 | 0.474", "0.80 | 6.45 | 2.268 | 0.239", "0.90 | 7.25 | 2.311 | 0.071", "1.00 | 8.06 | 2.338 | 0.000", "1.15 | 9.25 | 2.625 | 0.259", "1.22 | 9.80 | 2.981 | 0.638", "1.30 | 10.47 | 3.733 | 1.451", "1.38 | 11.09 | 4.843 | 2.659"]}, "host_crystal": {"primitive_cell_Å": ["6.6346 0.0248 0.0275", "-1.6479 2.8543 0.0000", "1.6985 0.9806 8.6074"], "supercell_matrix": [[-2, -3, 1], [0, 3, -1], [-1, -3, -1]], "nearest_image_Å": 13.2, "means_over_directions_in_r²SCAN": {"optical_permittivity": 4.05, "static_permittivity": 11.9, "mean_longitudinal_optical_phonon_meV": 70}, "masses_of_one_band_and_valley_in_HSE06": {"electron": {"density_of_states": 0.25, "harmonic_mean": 0.25}, "hole": {"density_of_states": 2.1, "harmonic_mean": 1.7}}}, "notes_on_the_results": {"notes_with_values_in_HSE06_unless_they_name_another_method": ["This O_i–O_i(0) lies 0.70 eV above the lowest that was found at that charge, and so is metastable. The level between the two charges' lowest states is at 2.97 eV from the valence band's edge.", "At the other charge's structure O_i–O_i(0) has a lower electronic state than the one whose values are given: by 0.57 eV in HSE06 (net spin 2 μB), 0.80 eV in DD-r²SCAN (net spin 2 μB), 0.88 eV in HISS (net spin 2 μB) and 0.22 eV in r²SCAN (net spin 2 μB).", "In O_i–O_i(0) the parts have moved apart.", "O_i–O_i(-1) is never the lowest charge (a negative U), by at least 0.47 eV: 0 and -2 are equal at 2.50 eV from the valence band's edge.", "In the search for starts this pair at 0 and -1 lay above its separated parts at every Fermi level, so there it isn't bound, and would last only while they can't move.", "In HSE06, DD-r²SCAN and HISS an atom moves by over 0.6 Å, so one straight vibration describes the change only roughly.", "In r²SCAN an atom ended over 0.25 Å from its start, so the values are for another structure than HSE06's.", "In r²SCAN a curve has a hump between the minima, so the straight line is a poor path, and its barriers, phonon energies and cross-sections may be far off."]}, "run_times": ["HSE06 relaxation and search for lower electronic states in our DFT code, 4 runs (170 atoms): 23 to 31 s each on one H100.", "HSE06 in our DFT code: both charges' relaxations, the points of both curves, and the searches for lower electronic states (170 atoms): 346 s on one H100.", "HSE06 relaxation of the perfect supercell, and band edges in the primitive cell, in our DFT code (168 atoms): 20 s on one H200.", "DD-r²SCAN in our DFT code: both charges' relaxations, the points of both curves, and the searches for lower electronic states (170 atoms): 423 s on one H100.", "DD-r²SCAN relaxation of the perfect supercell, and band edges in the primitive cell, in our DFT code (168 atoms): 27 s on one H200.", "HISS in our DFT code: both charges' relaxations, the points of both curves, and the searches for lower electronic states (170 atoms): 556 s on one H100.", "HISS relaxation of the perfect supercell, and band edges in the primitive cell, in our DFT code (168 atoms): 41 s on one H200.", "r²SCAN in our DFT code: both charges' relaxations, the points of both curves, and the searches for lower electronic states (170 atoms): 1,918 s on 32 vCPUs (AMD EPYC 9755).", "r²SCAN relaxation of the perfect supercell, and band edges in the primitive cell, in our DFT code (168 atoms): 18 s on 32 vCPUs (AMD EPYC)."]}